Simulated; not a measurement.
{"pair": "H–F", "atomic_numbers": [1, 9], "series": ["Short-range repulsion between H and another atom", "Short-range repulsion between F and another atom"], "about": "The energy of two neutral atoms as they're pushed together, over that of the separate atoms in the same method. It sets how an ion scatters and slows in plasma etching, sputtering and implantation. Each value is that of the lowest electronic state found with the nuclei at rest. A real collision can be too fast to stay in that state, and can eject electrons, and in a solid the neighbours change the last few eV.", "method": "All-electron calculations in PySCF, spin-unrestricted, with scalar relativity (spin-free X2C), Gaussian nuclei, density fitting and no spin–orbit coupling. The basis is Dyall's uncontracted all-electron triple-zeta one, to which we added even-tempered diffuse functions, and d and f functions in its gaps. It has no counterpoise correction. Of the functionals, r²SCAN is the main one, and only ωB97M-V has a term for dispersion.", "search": "At each distance r²SCAN searched the spins and the numbers of filled σ, π, δ and φ orbitals, in the like double-zeta basis, with real orbitals and the symmetry C2v. It moved one electron at a time, tried the neighbouring distances' configurations and orbitals, and tried opposite spins on the two atoms. The other methods ranked up to twelve of its configurations within 2 eV of its lowest, in that basis. Its own lowest few and each of theirs were then run in the triple-zeta basis, where each method gives its lowest. They all start from r²SCAN's orbitals, so they can miss a state that it puts higher or lacks, as where Hartree–Fock would part the two spins further, or slide into another of the same symmetry. No solution's stability was tested, so one may be a saddle point, and too high. For each free atom, up to eight within 2 eV were run in every method. A d-block atom was also run from every high-spin filling of its s and d orbitals, and of their hybrids. Under about 100 eV, Hartree–Fock then made a like search of its own for the pair, and gives the lower of its two results. MP2 and CCSD(T) weren't run on that search's states.", "correlated_methods": "CCSD(T) is unrestricted MP2 in the triple-zeta basis, plus the difference between CCSD(T) and MP2 in the double-zeta one, without its highest empty orbitals. For the pair it's the lowest over the configurations that are lowest in r²SCAN, ωB97M-V or MP2. A run with an amplitude over 0.6 has broken down, and isn't counted, for the pair or for an atom. CCSD(T) also needs the same Hartree–Fock determinant in both bases. So under 100 eV it isn't given where a jump in the difference between their MP2 correlation energies suggests otherwise, as at about 0.2% of points. MP2 and CCSD(T) correlate all 10 electrons.", "formulas": "ZBL, Kr–C and Molière aren't calculations of this pair. They're the general screened Coulomb formulas that simulators of sputtering and implantation use, with the last two on Firsov's screening length, as in SDTrimSP's manual (Mutzke et al., report IPP 2019-02).", "numerical_checks": "A sample of 89 pairs was searched again, about twice as widely. Atoms with open d shells are the hardest to search, and there is one such atom in 39 of those pairs, and two in 14. Of the sample's 1845 distances, the second search was over 0.05 eV lower at 5 (at worst by 0.08 eV, for Mg–La at 2.2 Å, or 4% of its energy of 2.11 eV), and the first at 4 (at worst by 0.12 eV, for Br–Zr at 2 Å, or 7.1% of its energy of -1.67 eV). At 24 test geometries of 12 pairs, a much finer grid, exact integrals on the same density, and dropping fewer nearly dependent functions each moved r²SCAN's repulsion by at most 0.004 eV, and at most 0.7%.", "lab_check": "This sort of pair hasn't been checked against measurements, which we have only for pairs of noble gases. Pairs of noble gases missed our check against 26 curves of 14 pairs, which were fitted to the scattering of fast beams between 1954 and 1974, and mostly come from one review (Leonas, Sov. Phys. Usp. 15, 266 (1973)). At the middles of those curves, from 0.4 to 78 eV, r²SCAN's closest approach is off by a mean 5.4% (the mark was 5%, the signed mean is +3.7% and the worst 13%), CCSD(T)'s by 5.4% and the ZBL formula's by 9.7%. In its changes between pairs, of a mean 0.61 Å, r²SCAN is off by 21% (the mark was a third), with the right sign in 219 of the 222 over 0.1 Å.", "free_atoms_in_r²SCAN": {"H": {"spin": 1, "highest_filled_level_eV": -8.03}, "F": {"spin": 1, "highest_filled_level_eV": -10.77}}, "energies_eV": [{"distance_Å": 0.05, "r²SCAN": 1930.3, "LDA": 1930.8, "PBE0": 1930.6, "ωB97M-V": 1930.3, "Hartree–Fock": 1932.2, "MP2": 1930.2, "CCSD(T)": 1930.5, "ZBL": 1918.5, "Kr–C": 2012.8, "Molière": 1920.9}, {"distance_Å": 0.07, "r²SCAN": 1246.0, "LDA": 1246.1, "PBE0": 1246.3, "ωB97M-V": 1246.1, "Hartree–Fock": 1247.9, "MP2": 1246.0, "CCSD(T)": 1246.2, "ZBL": 1234.0, "Kr–C": 1310.0, "Molière": 1246.2}, {"distance_Å": 0.1, "r²SCAN": 759.4, "LDA": 759.1, "PBE0": 759.8, "ωB97M-V": 759.7, "Hartree–Fock": 761.5, "MP2": 759.5, "CCSD(T)": 759.7, "ZBL": 747.0, "Kr–C": 803.9, "Molière": 765.0}, {"distance_Å": 0.125, "r²SCAN": 544.2, "LDA": 543.7, "PBE0": 544.6, "ωB97M-V": 544.6, "Hartree–Fock": 546.3, "MP2": 544.3, "CCSD(T)": 544.6, "ZBL": 534.1, "Kr–C": 580.1, "Molière": 552.9}, {"distance_Å": 0.15, "r²SCAN": 406.1, "LDA": 405.6, "PBE0": 406.4, "ωB97M-V": 406.5, "Hartree–Fock": 408.1, "MP2": 406.3, "CCSD(T)": 406.5, "ZBL": 400.2, "Kr–C": 438.4, "Molière": 418.5}, {"distance_Å": 0.2, "r²SCAN": 241.6, "LDA": 241.0, "PBE0": 241.8, "ωB97M-V": 241.8, "Hartree–Fock": 243.4, "MP2": 241.6, "CCSD(T)": 241.8, "ZBL": 246.0, "Kr–C": 274.1, "Molière": 262.4}, {"distance_Å": 0.25, "r²SCAN": 150.1, "LDA": 149.6, "PBE0": 150.3, "ωB97M-V": 150.3, "Hartree–Fock": 151.7, "MP2": 150.1, "CCSD(T)": 150.3, "ZBL": 163.5, "Kr–C": 185.6, "Molière": 178.0}, {"distance_Å": 0.3, "r²SCAN": 94.96, "LDA": 94.52, "PBE0": 95.16, "ωB97M-V": 95.07, "Hartree–Fock": 96.45, "MP2": 94.9, "CCSD(T)": 95.07, "ZBL": 114.3, "Kr–C": 132.5, "Molière": 127.5}, {"distance_Å": 0.35, "r²SCAN": 60.21, "LDA": 59.76, "PBE0": 60.37, "ωB97M-V": 60.27, "Hartree–Fock": 61.6, "MP2": 60.1, "CCSD(T)": 60.27, "ZBL": 82.81, "Kr–C": 98.16, "Molière": 94.95}, {"distance_Å": 0.4, "r²SCAN": 37.68, "LDA": 37.2, "PBE0": 37.82, "ωB97M-V": 37.71, "Hartree–Fock": 39.02, "MP2": 37.54, "CCSD(T)": 37.7, "ZBL": 61.68, "Kr–C": 74.78, "Molière": 72.95}, {"distance_Å": 0.45, "r²SCAN": 22.8, "LDA": 22.26, "PBE0": 22.91, "ωB97M-V": 22.8, "Hartree–Fock": 24.12, "MP2": 22.64, "CCSD(T)": 22.79, "ZBL": 46.97, "Kr–C": 58.21, "Molière": 57.44}, {"distance_Å": 0.5, "r²SCAN": 12.85, "LDA": 12.25, "PBE0": 12.93, "ωB97M-V": 12.83, "Hartree–Fock": 14.17, "MP2": 12.66, "CCSD(T)": 12.82, "ZBL": 36.42, "Kr–C": 46.09, "Molière": 46.14}, {"distance_Å": 0.6, "r²SCAN": 1.643, "LDA": 0.915, "PBE0": 1.696, "ωB97M-V": 1.601, "Hartree–Fock": 3.029, "MP2": 1.421, "CCSD(T)": 1.587, "ZBL": 22.88, "Kr–C": 30.07, "Molière": 31.18}, {"distance_Å": 0.7, "r²SCAN": -3.357, "LDA": -4.199, "PBE0": -3.315, "ωB97M-V": -3.412, "Hartree–Fock": -1.864, "MP2": -3.595, "CCSD(T)": -3.422, "ZBL": 15.06, "Kr–C": 20.44, "Molière": 22.05}, {"distance_Å": 0.8, "r²SCAN": -5.39, "LDA": -6.327, "PBE0": -5.344, "ωB97M-V": -5.452, "Hartree–Fock": -3.763, "MP2": -5.632, "CCSD(T)": -5.453, "ZBL": 10.27, "Kr–C": 14.32, "Molière": 16.1}], "closest_approach": {"about": "The turning point of a head-on collision with that energy in the centre-of-mass frame, by interpolating each method's energies.", "values": [{"energy_eV": 1, "distance_Å": {"r²SCAN": 0.609, "LDA": 0.599, "PBE0": 0.61, "ωB97M-V": 0.609, "Hartree–Fock": 0.632, "MP2": 0.606, "CCSD(T)": 0.608, "ZBL": 1.584, "Kr–C": 1.802, "Molière": 1.95}, "formulas'_errors_in_%_of_r²SCAN's_distance": {"ZBL": 159.9, "Kr–C": 195.7, "Molière": 220.1}, "of_the_methods_but_Hartree–Fock": {"spread_in_%_of_r²SCAN's_distance": 1.8, "against_ZBL": "all stop the atoms closer together"}}, {"energy_eV": 3, "distance_Å": {"r²SCAN": 0.582, "LDA": 0.574, "PBE0": 0.583, "ωB97M-V": 0.582, "Hartree–Fock": 0.6, "MP2": 0.58, "CCSD(T)": 0.582, "ZBL": 1.178, "Kr–C": 1.334, "Molière": 1.453}, "formulas'_errors_in_%_of_r²SCAN's_distance": {"ZBL": 102.2, "Kr–C": 129.1, "Molière": 149.5}, "of_the_methods_but_Hartree–Fock": {"spread_in_%_of_r²SCAN's_distance": 1.5, "against_ZBL": "all stop the atoms closer together"}}, {"energy_eV": 10, "distance_Å": {"r²SCAN": 0.519, "LDA": 0.515, "PBE0": 0.519, "ωB97M-V": 0.519, "Hartree–Fock": 0.529, "MP2": 0.517, "CCSD(T)": 0.519, "ZBL": 0.807, "Kr–C": 0.909, "Molière": 0.967}, "formulas'_errors_in_%_of_r²SCAN's_distance": {"ZBL": 55.6, "Kr–C": 75.2, "Molière": 86.4}, "of_the_methods_but_Hartree–Fock": {"spread_in_%_of_r²SCAN's_distance": 0.9, "against_ZBL": "all stop the atoms closer together"}}, {"energy_eV": 30, "distance_Å": {"r²SCAN": 0.4233, "LDA": 0.4216, "PBE0": 0.4237, "ωB97M-V": 0.4233, "Hartree–Fock": 0.4278, "MP2": 0.4228, "CCSD(T)": 0.4233, "ZBL": 0.54, "Kr–C": 0.601, "Molière": 0.611}, "formulas'_errors_in_%_of_r²SCAN's_distance": {"ZBL": 27.7, "Kr–C": 41.9, "Molière": 44.3}, "of_the_methods_but_Hartree–Fock": {"spread_in_%_of_r²SCAN's_distance": 0.5, "against_ZBL": "all stop the atoms closer together"}}, {"energy_eV": 100, "distance_Å": {"r²SCAN": 0.2943, "LDA": 0.2938, "PBE0": 0.2945, "ωB97M-V": 0.2944, "Hartree–Fock": 0.296, "MP2": 0.2942, "CCSD(T)": 0.2944, "ZBL": 0.3201, "Kr–C": 0.3468, "Molière": 0.3408}, "formulas'_errors_in_%_of_r²SCAN's_distance": {"ZBL": 8.8, "Kr–C": 17.8, "Molière": 15.8}, "of_the_methods_but_Hartree–Fock": {"spread_in_%_of_r²SCAN's_distance": 0.2, "against_ZBL": "all stop the atoms closer together"}}, {"energy_eV": 300, "distance_Å": {"r²SCAN": 0.1783, "LDA": 0.1782, "PBE0": 0.1784, "ωB97M-V": 0.1784, "Hartree–Fock": 0.179, "MP2": 0.1784, "CCSD(T)": 0.1784, "ZBL": 0.1784, "Kr–C": 0.1896, "Molière": 0.1846}, "formulas'_errors_in_%_of_r²SCAN's_distance": {"ZBL": 0.0, "Kr–C": 6.3, "Molière": 3.5}, "of_the_methods_but_Hartree–Fock": {"spread_in_%_of_r²SCAN's_distance": 0.2, "against_ZBL": "they disagree on the sign"}}, {"energy_eV": 1000, "distance_Å": {"r²SCAN": 0.0823, "LDA": 0.0823, "PBE0": 0.0823, "ωB97M-V": 0.0823, "Hartree–Fock": 0.0824, "MP2": 0.0823, "CCSD(T)": 0.0823, "ZBL": 0.0816, "Kr–C": 0.0856, "Molière": 0.0825}, "formulas'_errors_in_%_of_r²SCAN's_distance": {"ZBL": -0.9, "Kr–C": 4.0, "Molière": 0.2}, "of_the_methods_but_Hartree–Fock": {"spread_in_%_of_r²SCAN's_distance": 0.0, "against_ZBL": "all stop the atoms farther apart"}}]}, "momentum_transfer_cross_section": {"about": "The classical scattering integral of 1 − cos θ over the impact area, at that energy in the centre-of-mass frame, by our own quadrature. A calculated curve counts only where it's positive, so the pair's attraction is left out. The nuclear stopping is the energy that the moving atom loses to one at rest, integrated over the impact area, and so is that area times half its loss in a head-on collision. It's for the elements' mean masses, and leaves out electronic stopping.", "values": [{"energy_eV": 100, "area_Å²": {"r²SCAN": 0.362, "LDA": 0.361, "PBE0": 0.363, "ωB97M-V": 0.362, "Hartree–Fock": 0.367, "MP2": 0.362, "CCSD(T)": 0.362, "ZBL": 0.477, "Kr–C": 0.574, "Molière": 0.573}, "formulas'_errors_in_%_of_r²SCAN's_area": {"ZBL": 31.7, "Kr–C": 58.7, "Molière": 58.2}, "nuclear_stopping": {"H on F": {"energy_in_the_laboratory_eV": 105, "eV_Å²": {"r²SCAN": 3.65, "ZBL": 4.8}}, "F on H": {"energy_in_the_laboratory_eV": 1985, "eV_Å²": {"r²SCAN": 68.8, "ZBL": 90.5}}}}, {"energy_eV": 300, "area_Å²": {"r²SCAN": 0.156, "LDA": 0.155, "PBE0": 0.156, "ωB97M-V": 0.156, "Hartree–Fock": 0.157, "MP2": 0.156, "CCSD(T)": 0.156, "ZBL": 0.167, "Kr–C": 0.193, "Molière": 0.185}, "formulas'_errors_in_%_of_r²SCAN's_area": {"ZBL": 7.2, "Kr–C": 23.8, "Molière": 19.0}, "nuclear_stopping": {"H on F": {"energy_in_the_laboratory_eV": 316, "eV_Å²": {"r²SCAN": 4.7, "ZBL": 5.04}}, "F on H": {"energy_in_the_laboratory_eV": 5954, "eV_Å²": {"r²SCAN": 88.7, "ZBL": 95.0}}}}, {"energy_eV": 1000, "area_Å²": {"r²SCAN": 0.0423, "LDA": 0.0422, "PBE0": 0.0423, "ωB97M-V": 0.0423, "Hartree–Fock": 0.0425, "MP2": 0.0423, "CCSD(T)": 0.0423, "ZBL": 0.0417, "Kr–C": 0.0468, "Molière": 0.044}, "formulas'_errors_in_%_of_r²SCAN's_area": {"ZBL": -1.4, "Kr–C": 10.6, "Molière": 4.2}, "nuclear_stopping": {"H on F": {"energy_in_the_laboratory_eV": 1053, "eV_Å²": {"r²SCAN": 4.26, "ZBL": 4.2}}, "F on H": {"energy_in_the_laboratory_eV": 19848, "eV_Å²": {"r²SCAN": 80.3, "ZBL": 79.2}}}}]}, "electronic_states": {"about": "In r²SCAN. The screening is the energy as a share of the bare nuclei's repulsion. The spin is the excess of electrons with one spin over those with the other, or 2S. Where S² is well over S(S + 1), the determinant mixes several spin states, and its spin needn't be the true ground state's. Other methods' spins are given where their lowest configuration's differs. A dipole is positive if the second atom's end is. The next configuration's energy is over the lowest's, and is given only where one that was run lies within 1 eV. It has to differ in its numbers of σ, π, δ or φ electrons, or of doubly filled orbitals.", "values": [{"distance_Å": 0.05, "screening": 0.745, "electrons": "6 σ, 4 π", "spin": 0, "S²": 0.0, "highest_filled_level_eV": -13.91, "dipole_D": -0.08, "starts_tried": 4}, {"distance_Å": 0.07, "screening": 0.673, "electrons": "6 σ, 4 π", "spin": 0, "S²": 0.0, "highest_filled_level_eV": -13.75, "dipole_D": -0.16, "starts_tried": 5}, {"distance_Å": 0.1, "screening": 0.586, "electrons": "6 σ, 4 π", "spin": 0, "S²": 0.0, "highest_filled_level_eV": -13.4, "dipole_D": -0.31, "starts_tried": 5}, {"distance_Å": 0.125, "screening": 0.525, "electrons": "6 σ, 4 π", "spin": 0, "S²": 0.0, "highest_filled_level_eV": -13.09, "dipole_D": -0.44, "starts_tried": 5}, {"distance_Å": 0.15, "screening": 0.47, "electrons": "6 σ, 4 π", "spin": 0, "S²": 0.0, "highest_filled_level_eV": -12.81, "dipole_D": -0.55, "starts_tried": 5}, {"distance_Å": 0.2, "screening": 0.373, "electrons": "6 σ, 4 π", "spin": 0, "S²": 0.0, "highest_filled_level_eV": -12.39, "dipole_D": -0.74, "starts_tried": 5}, {"distance_Å": 0.25, "screening": 0.29, "electrons": "6 σ, 4 π", "spin": 0, "S²": 0.0, "highest_filled_level_eV": -12.1, "dipole_D": -0.87, "starts_tried": 5}, {"distance_Å": 0.3, "screening": 0.22, "electrons": "6 σ, 4 π", "spin": 0, "S²": 0.0, "highest_filled_level_eV": -11.89, "dipole_D": -0.97, "starts_tried": 5}, {"distance_Å": 0.35, "screening": 0.163, "electrons": "6 σ, 4 π", "spin": 0, "S²": 0.0, "highest_filled_level_eV": -11.72, "dipole_D": -1.04, "starts_tried": 5}, {"distance_Å": 0.4, "screening": 0.116, "electrons": "6 σ, 4 π", "spin": 0, "S²": 0.0, "highest_filled_level_eV": -11.56, "dipole_D": -1.1, "starts_tried": 5}, {"distance_Å": 0.45, "screening": 0.0792, "electrons": "6 σ, 4 π", "spin": 0, "S²": 0.0, "highest_filled_level_eV": -11.41, "dipole_D": -1.16, "starts_tried": 5}, {"distance_Å": 0.5, "screening": 0.0496, "electrons": "6 σ, 4 π", "spin": 0, "S²": 0.0, "highest_filled_level_eV": -11.26, "dipole_D": -1.22, "starts_tried": 5}, {"distance_Å": 0.6, "screening": 0.00761, "electrons": "6 σ, 4 π", "spin": 0, "S²": 0.0, "highest_filled_level_eV": -10.97, "dipole_D": -1.34, "starts_tried": 5}, {"distance_Å": 0.7, "screening": -0.0181, "electrons": "6 σ, 4 π", "spin": 0, "S²": 0.0, "highest_filled_level_eV": -10.69, "dipole_D": -1.47, "starts_tried": 5}, {"distance_Å": 0.8, "screening": -0.0333, "electrons": "6 σ, 4 π", "spin": 0, "S²": 0.0, "highest_filled_level_eV": -10.41, "dipole_D": -1.61, "starts_tried": 5}]}, "convergence_with_the_basis": [{"distance_Å": 0.05, "r²SCAN_eV": {"double_zeta": 1930.7, "triple_zeta": 1930.3, "quadruple_zeta": 1930.3}, "triple_over_quadruple_in_%": 0.0}, {"distance_Å": 0.2, "r²SCAN_eV": {"double_zeta": 242.0, "triple_zeta": 241.6, "quadruple_zeta": 241.5}, "triple_over_quadruple_in_%": 0.0}, {"distance_Å": 0.4, "r²SCAN_eV": {"double_zeta": 37.99, "triple_zeta": 37.68, "quadruple_zeta": 37.61}, "triple_over_quadruple_in_%": 0.2}, {"distance_Å": 0.6, "r²SCAN_eV": {"double_zeta": 1.791, "triple_zeta": 1.643, "quadruple_zeta": 1.605}, "triple_over_quadruple_in_%": 2.4}], "against_VASP": {"about": "How close VASP's PAW files can come. These are other runs than those above: r²SCAN without spin and with Fermi smearing of 0.3 eV, for the pair and its atoms, so that both codes treat spin and occupations alike. The values are free energies. VASP had its PBE-made files, a cubic box of 11 Å and the stated cutoff. Its error is against PySCF with all electrons, and includes those of its frozen cores, its overlapping spheres, its cutoff and its box, and that of PySCF's basis. The box's reached 3.5% in tests with Cs, at 3 eV. VASP's error is given as a percentage only where the all-electron repulsion is over 3 eV. A null is a run that didn't converge or finish, as VASP's may not where its spheres overlap far.", "values": [{"distance_Å": 0.2, "all_electrons_eV": 240.1, "VASP_eV": {"H and F at 400 eV": 263.9, "H_h_GW and F_h_GW at 900 eV": 253.2}, "error_in_%": {"H and F at 400 eV": 9.9, "H_h_GW and F_h_GW at 900 eV": 5.5}}, {"distance_Å": 0.25, "all_electrons_eV": 148.7, "VASP_eV": {"H and F at 400 eV": 170.4, "H_h_GW and F_h_GW at 900 eV": 159.8}, "error_in_%": {"H and F at 400 eV": 14.6, "H_h_GW and F_h_GW at 900 eV": 7.5}}, {"distance_Å": 0.3, "all_electrons_eV": 93.51, "VASP_eV": {"H and F at 400 eV": 111.5, "H_h_GW and F_h_GW at 900 eV": 101.5}, "error_in_%": {"H and F at 400 eV": 19.2, "H_h_GW and F_h_GW at 900 eV": 8.5}}, {"distance_Å": 0.35, "all_electrons_eV": 58.76, "VASP_eV": {"H and F at 400 eV": 72.62, "H_h_GW and F_h_GW at 900 eV": 63.75}, "error_in_%": {"H and F at 400 eV": 23.6, "H_h_GW and F_h_GW at 900 eV": 8.5}}, {"distance_Å": 0.4, "all_electrons_eV": 36.24, "VASP_eV": {"H and F at 400 eV": 46.33, "H_h_GW and F_h_GW at 900 eV": 38.92}, "error_in_%": {"H and F at 400 eV": 27.9, "H_h_GW and F_h_GW at 900 eV": 7.4}}, {"distance_Å": 0.45, "all_electrons_eV": 21.36, "VASP_eV": {"H and F at 400 eV": 28.35, "H_h_GW and F_h_GW at 900 eV": 22.57}, "error_in_%": {"H and F at 400 eV": 32.8, "H_h_GW and F_h_GW at 900 eV": 5.7}}, {"distance_Å": 0.5, "all_electrons_eV": 11.4, "VASP_eV": {"H and F at 400 eV": 16.04, "H_h_GW and F_h_GW at 900 eV": 11.83}, "error_in_%": {"H and F at 400 eV": 40.7, "H_h_GW and F_h_GW at 900 eV": 3.8}}, {"distance_Å": 0.6, "all_electrons_eV": 0.197, "VASP_eV": {"H and F at 400 eV": 1.999, "H_h_GW and F_h_GW at 900 eV": 0.189}}, {"distance_Å": 0.7, "all_electrons_eV": -4.803, "VASP_eV": {"H and F at 400 eV": -4.192, "H_h_GW and F_h_GW at 900 eV": -4.817}}, {"distance_Å": 0.8, "all_electrons_eV": -6.836, "VASP_eV": {"H and F at 400 eV": -6.631, "H_h_GW and F_h_GW at 900 eV": -6.841}}, {"distance_Å": 0.9, "all_electrons_eV": -7.416, "VASP_eV": {"H and F at 400 eV": -7.32, "H_h_GW and F_h_GW at 900 eV": -7.412}}, {"distance_Å": 1.0, "all_electrons_eV": -7.281, "VASP_eV": {"H and F at 400 eV": -7.222, "H_h_GW and F_h_GW at 900 eV": -7.273}}, {"distance_Å": 1.1, "all_electrons_eV": -6.805, "VASP_eV": {"H and F at 400 eV": -6.772, "H_h_GW and F_h_GW at 900 eV": -6.797}}, {"distance_Å": 1.2, "all_electrons_eV": -6.182, "VASP_eV": {"H and F at 400 eV": -6.167, "H_h_GW and F_h_GW at 900 eV": -6.176}}]}, "run_times": ["a free atom's levels in PySCF, in r²SCAN and then Hartree–Fock, to choose its frozen core, 2 runs (1 atoms): 2 to 3 s each on 16 vCPUs (AMD EPYC).", "all-electron runs of a free atom in PySCF: a search of its configurations in r²SCAN, and then LDA, PBE0, ωB97M-V, Hartree–Fock, MP2 and CCSD(T), 2 runs (1 atoms): 5 to 9 s each on 16 vCPUs (AMD EPYC).", "all-electron runs of the pair at each distance in PySCF: a search of its configurations in r²SCAN, and then LDA, PBE0, ωB97M-V, Hartree–Fock, MP2 and CCSD(T) (2 atoms): 53 s on 16 vCPUs (AMD EPYC).", "a search of the pair's configurations, in all-electron Hartree–Fock in PySCF (2 atoms): 6 s on 16 vCPUs (Intel Xeon).", "all-electron r²SCAN single points without spin in PySCF, of the pair and its atoms (2 atoms): 17 s on 16 vCPUs (AMD EPYC)."]}